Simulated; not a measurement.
{"formula": "RbCuFe(PO4)2", "space_group": "P2_1/c", "property": "magnetic ordering temperature, exchange couplings and magnons", "method": {"name": "r²SCAN+U (U = 3 eV on Cu and 2.5 eV on Fe) fit to collinear orders' energies, with a classical Monte Carlo", "program": "The DFT code and UppASD 6.0.2", "known_error": "On oxides and fluorides with a U it was mostly too low, and came within a quarter of the measured ordering temperature for 7 of 9 in our first test but only 1 of 11 in a second, where it gave 0.1 to 2 times the measured one, and it was far too high for a ferromagnetic iodide."}, "notes": ["The couplings are from the energies of collinear orders, with the relaxed crystal held. 23 runs were made, in cells of up to 104 atoms. The k-meshes have 12 to 20 points.", "The magnons are from linear spin-wave theory without anisotropy.", "Without a U, this fit gave KCuF₃ five times its measured temperature, so with spins on Cu its temperatures may be far too high.", "The Curie–Weiss temperature is much rougher than an ordering temperature, and can have the wrong sign where couplings compete.", "A coupling's neighbours are the number of such pairs that an atom of its first site has, on average.", "With a U the couplings and magnons may still be too strong. Classical spins order too low, which can hide that in the temperature.", "The remaining notes are on the crystal's structure and ground state.", "In our tests on ten oxides and oxychlorides of divalent Cu, the gap in r²SCAN with a U missed measured ones by 0.4 eV on average, and was from 1.0 too narrow to 0.4 too wide.", "r²SCAN+U can choose the wrong magnetic order, or give one to a crystal that really has none.", "Where Cu is beyond divalent, the gap and the moments can be false: r²SCAN with a U gave both to LaCuO₃, whose films are paramagnetic metals (Wang et al., arXiv:2504.07369, 2025)."], "structure": {"cell": {"a": 8.086, "b": 9.932, "c": 9.234, "beta": 116.37}, "sites": [["Rb", "4e", 0.1577, 0.1346, 0.0754], ["Cu", "4e", 0.4273, 0.1188, 0.5578], ["Fe", "4e", 0.2289, 0.6239, 0.2455], ["P", "4e", 0.1217, 0.5887, 0.8577], ["P", "4e", 0.4938, 0.1584, 0.8607], ["O", "4e", 0.0307, 0.5099, 0.2465], ["O", "4e", 0.102, 0.7104, 0.7497], ["O", "4e", 0.1062, 0.6312, 0.01], ["O", "4e", 0.3124, 0.5222, 0.9026], ["O", "4e", 0.3408, 0.6103, 0.4888], ["O", "4e", 0.3563, 0.2377, 0.8983], ["O", "4e", 0.394, 0.0375, 0.7451], ["O", "4e", 0.4505, 0.7432, 0.7548]], "relaxed_in": "r²SCAN+U (U = 3 eV on Cu and 2.5 eV on Fe)", "starting_structure": "a measured one from the Crystallography Open Database"}, "values": {"neel_temperature_K": 33, "mean_field_temperature_K": 71, "curie_weiss_temperature_K": -92, "model_keeps_the_order": true, "magnon_bandwidth_meV": 28, "fastest_magnon_speed_km_per_s": 4.2, "slowest_magnon_speed_km_per_s": 1.3, "mean_spins_with_what_they_induce_μB": {"Cu": 1.0, "Fe": 5.0}, "chief_couplings": [{"pair": "Cu–Cu", "distance_Å": 3.03, "neighbours": 1, "spins": "opposed", "J_meV": -0.2}, {"pair": "Cu–Cu", "distance_Å": 5.3, "neighbours": 2, "spins": "opposed", "J_meV": -0.9}, {"pair": "Cu–Fe", "distance_Å": 3.62, "neighbours": 1, "spins": "opposed", "J_meV": -4.5}, {"pair": "Cu–Fe", "distance_Å": 3.72, "neighbours": 1, "spins": "opposed", "J_meV": -9.2}, {"pair": "Cu–Fe", "distance_Å": 5.56, "neighbours": 1, "spins": "parallel", "J_meV": -1.1}, {"pair": "Cu–Fe", "distance_Å": 5.65, "neighbours": 1, "spins": "parallel", "J_meV": -0.32}, {"pair": "Cu–Fe", "distance_Å": 6.39, "neighbours": 1, "spins": "parallel", "J_meV": 0.05}, {"pair": "Fe–Fe", "distance_Å": 5.04, "neighbours": 1, "spins": "parallel", "J_meV": -1.5}, {"pair": "Fe–Fe", "distance_Å": 5.25, "neighbours": 2, "spins": "opposed", "J_meV": -1.6}, {"pair": "Fe–Fe", "distance_Å": 5.39, "neighbours": 1, "spins": "opposed", "J_meV": -1.4}, {"pair": "Fe–Fe", "distance_Å": 6.22, "neighbours": 2, "spins": "opposed", "J_meV": -4.6}, {"pair": "Fe–Fe", "distance_Å": 6.6, "neighbours": 2, "spins": "parallel", "J_meV": -1.7}]}, "ground_state": {"method": "r²SCAN+U", "program": "dft", "energy_above_hull_meV_per_atom": 0, "magnetic_order": "antiferromagnetic"}, "notes_on_the_results": {"notes": ["They are fitted to E = −Σ J e·e over pairs of unit vectors, so a positive J favours parallel spins. There are 16 couplings, out to 6.6 Å, which take in those of longer bonds. Of the couplings, 4 are too small to tell from none, and taken as none. The fit misses the energies by 0.03 meV per spin, where those energies span 22 meV per spin.", "All of one atom's couplings add up to: Cu +14.4, Fe +21.3 meV. In such a sum each counts as positive where it favours this order. In the model, parallel spins lie 22 meV per spin above this order, with the structure held.", "In the model this order is stable against every small turn, so no spiral, canting or other order lies lower.", "With the same couplings, quantum spins that all had one S would have mean-field and Curie–Weiss temperatures (S + 1)/S times as large as these classical ones. But the model's moments differ in size, and if the real spins do too, no such factor holds."]}, "run_times": {"this_property": ["r²SCAN+U single point, 23 runs (spin-polarised): from 19 s (52 atoms, 20 k-points) to 66 s (104 atoms, 12 k-points) on 16 vCPUs, summing to 15 min.", "UppASD, classical Heisenberg Monte Carlo temperature scan with the model's ground state and spin waves (16 spins and 84 couplings per cell, supercells of some thousands of spins): 19 s on 16 vCPUs (AMD EPYC).", "Together these used 4.1 vCPU-hours."]}}